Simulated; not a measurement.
{"material": "amorphous Fe₇₂Nb₁₆B₁₂", "nominal_atomic_percent": {"B": 12.0, "Fe": 72.0, "Nb": 16.0}, "how_its_cells_were_made": "The learned potential PET-OMat-S 1.0 cooled 4 melts of about 100 atoms (starting temperature 2800 to 3500 K) at 78 to 95 K/ps, with its pressure corrected to DFT's, to 45% of their starting temperature, and then to 300 K in a few ps. VASP, in r²SCAN at one k-point, with collinear spin from a ferromagnetic start, then relaxed each glass's atoms and volume at 0 K. So fast a quench leaves more disorder than a real glass has, and the composition may really crystallise or unmix.", "cell": "Number 4 of 4. One cell's values scatter about the glass's.", "atoms_in_the_cell": {"B": 12, "Fe": 72, "Nb": 16}, "structure": {"method": "A learned potential's quench, relaxed in r²SCAN by VASP.", "cubic_cell_side_angstrom": 10.65, "positions_angstrom": {"B": [[10.6, 9.62, 4.7], [8.98, 5.15, 6.99], [1.26, 3.69, 6.96], [0.44, 0.93, 1.0], [5.01, 8.42, 2.11], [2.73, 1.94, 9.57], [2.66, 8.26, 10.49], [2.87, 10.52, 2.42], [6.16, 2.68, 8.51], [3.26, 3.07, 0.08], [7.22, 4.57, 1.7], [8.01, 1.39, 3.24]], "Fe": [[4.98, 4.05, 1.1], [4.1, 7.47, 3.7], [0.31, 5.42, 10.23], [9.24, 1.41, 1.58], [1.4, 9.69, 0.68], [0.05, 8.4, 2.89], [9.82, 6.25, 2.14], [7.83, 5.95, 3.56], [2.71, 5.01, 0.37], [2.73, 0.13, 6.57], [6.87, 0.8, 7.49], [3.47, 5.42, 2.88], [5.61, 3.11, 6.4], [4.07, 3.37, 4.39], [6.39, 8.16, 0.62], [2.72, 8.31, 7.42], [6.99, 3.9, 10.12], [2.76, 2.52, 6.12], [2.79, 6.69, 5.61], [9.98, 3.54, 6.09], [9.39, 7.61, 7.39], [8.53, 5.56, 8.94], [2.65, 1.42, 3.84], [6.34, 5.04, 7.75], [1.2, 7.11, 0.89], [6.96, 9.04, 6.66], [0.77, 10.65, 2.79], [4.54, 4.01, 9.15], [7.03, 2.52, 1.6], [0.53, 7.67, 5.56], [7.02, 10.54, 4.64], [0.85, 4.68, 2.01], [7.59, 4.35, 5.48], [9.06, 10.27, 3.38], [9.47, 1.32, 7.5], [0.16, 0.63, 9.62], [1.36, 1.74, 7.9], [7.89, 3.23, 7.59], [5.91, 6.34, 2.18], [8.97, 8.04, 4.73], [2.48, 1.19, 0.92], [8.31, 8.07, 2.11], [4.56, 1.56, 2.34], [4.56, 8.27, 9.56], [3.44, 4.7, 6.96], [8.12, 1.87, 5.46], [7.86, 6.14, 0.6], [2.14, 3.88, 8.88], [1.48, 6.63, 3.53], [7.47, 6.67, 6.23], [9.51, 7.42, 10.16], [2.65, 8.47, 2.22], [5.54, 5.97, 10.08], [2.78, 6.48, 9.17], [2.81, 3.28, 2.17], [3.96, 7.0, 0.94], [8.94, 10.14, 6.0], [6.27, 2.07, 3.95], [4.65, 8.61, 5.75], [9.18, 3.96, 0.76], [0.82, 8.26, 9.22], [9.73, 5.77, 5.07], [4.82, 6.91, 7.53], [8.85, 9.77, 8.56], [6.01, 4.19, 3.3], [6.47, 10.02, 9.71], [4.14, 1.9, 7.91], [0.58, 2.38, 2.58], [4.62, 10.0, 3.37], [4.92, 9.88, 7.81], [0.98, 2.91, 0.19], [4.16, 9.81, 0.79]], "Nb": [[5.27, 5.71, 5.17], [6.55, 8.23, 3.93], [7.14, 7.67, 8.85], [2.78, 10.34, 9.18], [5.09, 1.54, 10.32], [4.76, 0.77, 5.48], [9.07, 3.51, 3.46], [0.72, 5.86, 7.45], [0.52, 9.87, 7.19], [0.33, 1.29, 5.09], [9.46, 9.72, 0.58], [2.3, 9.36, 4.62], [8.05, 1.51, 9.87], [10.12, 3.52, 8.7], [1.49, 4.21, 4.64], [6.75, 10.53, 1.78]]}}, "density": {"method": "The volume that VASP's r²SCAN gave after the learned potential's quench.", "known_error": "Against 31 measured amorphous metals it was 3% high on average, and its root-mean-square error in a change was 9%.", "g_per_cm3": 7.75}}